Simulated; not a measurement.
{"title": "Dissociative adsorption, on bare cubic TaN(100), distorted: NH₃ dissociates at a bond to H", "sort": "dissociative adsorption", "process": "Steps of this sort occur in chemical vapour and atomic layer deposition. These molecules and this surface are one of many combinations that were calculated for comparison, and need not be a working process.", "equation": "NH₃ → NH₂* + H*", "notation": "A star marks what is bound to the surface.", "surface": "bare cubic TaN(100), distorted", "molecules": ["NH₃, ammonia"], "series": [{"series": "on several surfaces: NH₃ dissociates at a bond to H", "what_changes": "the surface", "here": "bare cubic TaN(100), distorted"}, {"series": "on bare cubic TaN(100), distorted: HY dissociates at a bond to H", "what_changes": "the molecule HY", "here": "NH₃"}], "method": {"slab": "The slab was cut from the bulk crystal, with 3 atomic layers. The lowest is held at the bulk's places. The best arrangements from annealing with the learned potential PET-MAD-S were at most 0.01 eV lower in DFT. The cell has r²SCAN+rVV10's own lattice constants. Real cubic TaN has vacancies. This perfect, thin slab distorts, which lifts one top N in four and lowers the energy by about 0.17 eV for each top Ta. That pattern is this cell's, not a measured one, and an adsorbate can change it. For this record DFT relaxed all but the 32 held atoms of the slab's 96 (Ta₄₈N₄₈), in a periodic cell of 12.41 by 12.41 Å at 90° (1.54 nm²) that is 20 Å high.", "dft": "Plane-wave PAW DFT in our DFT code, with a cutoff of 510 eV (around which the plane waves fade out), a 3×3 mesh of k-points centred on Γ, Gaussian smearing of 0.2 eV and a dipole correction. Each gas is one molecule in a box, at the same cutoff. Structures were converged on r²SCAN+rVV10's own forces, to 0.03 eV/Å unless a doubt says otherwise, by our optimiser, in which a learned potential only chooses the next point. Each energy is then a single point with a search for lower electronic states, magnetic ones included. The values in rev-vdW-DF2 and RPBE are such single points on r²SCAN+rVV10's structures, and not those methods' own minima or saddles. RPBE has no dispersion term, so can put a state that dispersion binds, as it does a large adsorbed molecule, far too high.", "search": "Paths were searched with the potential PET-MAD (PET-MAD-S 1.6, learned from r²SCAN without spin), with D3(BJ) added. From 8 choices of reacting atoms it relaxed 190 poses with the bonds half made, tried to climb from 16 of them to saddles, and drove the bonds from 20 other starts, and found 20 paths, repeats included. The choices were of these sorts: with the molecule's H brought to an N atom bonded to five Ta, and its N to a Ta atom bonded to five N; over one Ta atom; with the molecule's H brought to a Ta atom bonded to five N, and its N to a Ta atom bonded to five N. A second learned potential made 133 further searches for saddles and relaxed 200 poses of the adsorbed gas. 7 of the lowest paths were then tried in DFT. A path, or another reaction altogether, may exist.", "zero_point_terms": "They are harmonic, from the vibrations of 14 atoms at and around the reacting bonds, with all the others held. Each is for r²SCAN+rVV10's own states, and needn't suit a method whose value is between others.", "warnings": "The optimiser's points go through the program's interface for dynamics, which can warn of a trajectory's energy whenever the search jumps to an unrelated structure. A real change of electronic state at a given structure shows against its single point, and is then listed as a doubt."}, "known_errors": ["This sort of step missed our check against measurements. Against 10 barriers from the gas to the dissociation of H₂, CH₄ and NH₃ on elemental metals, derived from experiments, r²SCAN+rVV10 was off by 0.34 eV on average (55% of their mean size), and too low in 9. Of 24 differences over 0.3 eV between those cases, r²SCAN+rVV10 had the right sign in 24, and was off by 0.26 eV (35%) on average. Most of the references are for a rigid face, where ours relaxes. That of H₂ on Ru is on the way in from the gas, where ours is a later saddle. No precursor was checked.", "In 97 random steps of this kind, searched with one potential, a second search with twice the tries found a path more than 0.1 eV lower, or one with no barrier, in 16, where barriers averaged 0.9 eV. Three slower ones hadn't ended, and neither search can find a mechanism that wasn't among its routes.", "On our structures, mostly of non-metals, VASP's single points repeated 133 of r²SCAN+rVV10's barriers to 0.008 eV on average (1% of their mean size), and 159 reaction energies to 0.012 eV (1%). A finer k-mesh moved such values by under 0.01 eV on average (under 1%), and by 0.17 eV at most.", "This face's energies depend on the slab's thickness. Molecules and reactions weren't tested so. ", "Energies are electronic ones, extrapolated to no smearing, with no zero-point, thermal or entropy terms and no spin–orbit coupling. They hold for this slab and coverage, and the slab's size wasn't varied for this case."], "doubts": ["Some of these results are doubtful; see the notes after them."], "reacting_bonds": {"where_the_product's_search_began": "with the molecule's H brought to a Ta atom bonded to five N, and its N to a Ta atom bonded to five N", "bonds_to_break": ["H98–N97"], "pairs_that_the_search_drew_together": ["H98–Ta74", "N97–Ta73"]}, "outcome": "No path for this step was found, so the barrier is unknown. One search ended thus: “The search hadn't ended after 127 DFT calculations.” The surface after the step is the product that the potential put first, relaxed by DFT. The lowest product found is another.", "values": [{"quantity": "barrier", "definition": "No path was found.", "eV": null}, {"quantity": "adsorption energy", "definition": "The energy of the adsorbed complex less that of the reactants apart. It's negative where the gas binds, before it reacts. Only places near the reacting sites were searched.", "eV": {"r²SCAN+rVV10": -1.45, "rev-vdW-DF2": -1.35, "RPBE": -0.72}, "agreement": "The slab's 2 methods with dispersion agree on the sign, and span 0.10 eV, or 7% of r²SCAN+rVV10's value. RPBE, without dispersion, has the same sign as r²SCAN+rVV10.", "zero_point_term_to_add_eV": {"r²SCAN+rVV10": 0.11}}, {"quantity": "reaction energy", "definition": "The energy of the surface after the step less that of the reactants apart. It's negative where the step releases energy.", "eV": {"r²SCAN+rVV10": -1.69, "rev-vdW-DF2": -1.31, "RPBE": -0.63}, "agreement": "The slab's 2 methods with dispersion agree on the sign, and span 0.38 eV, or 22% of r²SCAN+rVV10's value. RPBE, without dispersion, has the same sign as r²SCAN+rVV10.", "zero_point_term_to_add_eV": {"r²SCAN+rVV10": -0.04}}, {"quantity": "reaction energy to the lowest product found", "definition": "The same equation's energy, to the lowest product of a separate search over sites and conformers, which a learned potential proposed and DFT relaxed. No path to that product was calculated. This case's series take this value. Its route or site, before it relaxed: with the molecule's H brought to a Ta atom bonded to five N, and its N to a Ta atom bonded to five N. In it Ta74 is bonded to H98, N90, N86, N85, N89 and N58; Ta79 is bonded to N90, N91, N94, N97, N63 and N95; N97 is bonded to H100, H99, Ta75 and Ta79; H98 is bonded to Ta74.", "eV": {"r²SCAN+rVV10": -1.99, "rev-vdW-DF2": -1.69, "RPBE": -1.1}, "agreement": "The slab's 2 methods with dispersion agree on the sign, and span 0.30 eV, or 15% of r²SCAN+rVV10's value. RPBE, without dispersion, has the same sign as r²SCAN+rVV10."}], "notes": ["rev-vdW-DF2's values are less sure, since the program warned of the adsorbed complex and the surface after the step (density in vacuum).", "In rev-vdW-DF2 the atoms' moments differ much from r²SCAN+rVV10's in the surface before the step, the adsorbed complex and the surface after the step.", "RPBE's values are less sure, since the program warned of the adsorbed complex and the surface after the step (density in vacuum).", "In RPBE the atoms' moments differ much from r²SCAN+rVV10's in the surface before the step and the adsorbed complex."], "states": {"about": "All of these are r²SCAN+rVV10's, unless a key names another method. An atom's number is its place in the cell, and a bonded neighbour is any atom within about 1.3 times the sum of the covalent radii, which at a saddle can be a mere contact. Energies count from the surface before the step, with any arriving gas far away. Stiff vibrations are the harmonic ones above 1300 cm⁻¹, of the atoms around the reacting bonds alone. Atoms' moments are Hirshfeld's. Where a molecule has no bound empty level, its LUMO is a state of its box. A d band's centre is taken from 10 eV below the Fermi level to 5 eV above. The dipole is the whole cell's, and is positive where its positive end is on top.", "in_order": [{"state": "the surface before the step", "is": "a minimum", "bonded_neighbours_Å": {"Ta73": "N57 2.12, N92 2.15, N89 2.19, N88 2.20, N85 2.37", "Ta74": "N58 2.12, N90 2.15, N89 2.19, N86 2.20, N85 2.38"}, "bader_charges_e": {"Ta73": 1.82, "Ta74": 1.82}, "moments_muB": {"cell": 0.12, "Ta73": -0.02, "Ta74": -0.01}, "work_function_eV": 3.34, "d_band_centres_from_the_fermi_level_eV": {"Ta73": -0.02, "Ta74": -0.03}, "dipole_e_Å": 0.33}, {"state": "the arriving gas", "is": "a molecule of NH₃", "lengths_Å": {"H98–N97": 1.01}, "stiff_vibrations_per_cm": [1669, 1671, 3472, 3592, 3593], "bonded_neighbours_Å": {"N97": "H99 1.01, H98 1.01, H100 1.01", "H98": "N97 1.01"}, "bader_charges_e": {"N97": -1.05, "H98": 0.35}, "homo_lumo_gap_eV": {"r²SCAN+rVV10": 6.23}}, {"state": "the adsorbed complex", "is": "a minimum off the path, the lowest that was found with the gas whole, which may lie at another site", "energy_eV": -1.45, "lengths_Å": {"H98–N97": 1.02, "N97–Ta79": 2.27, "H98–Ta79": 2.78}, "stiff_vibrations_per_cm": [1624, 1632, 3408, 3521, 3531], "bonded_neighbours_Å": {"Ta79": "N95 2.21, N63 2.21, N91 2.22, N94 2.22, N97 2.27, N90 2.30", "N97": "H99 1.02, H100 1.02, H98 1.02, Ta79 2.27", "H98": "N97 1.02"}, "bader_charges_e": {"Ta79": 1.96, "N97": -1.14, "H98": 0.4, "sum over the atoms from the gas": 0.06}, "moments_muB": {"cell": -0.08, "Ta79": 0.0, "N97": 0.0, "H98": 0.0}, "work_function_eV": 2.89, "dipole_e_Å": 0.82, "other_bonds_since_the_reactants": "Ta79–N97 formed"}, {"state": "the surface after the step", "is": "a minimum", "energy_eV": -1.69, "lengths_Å": {"H98–N97": 3.27, "H98–Ta74": 1.79, "N97–Ta73": 1.99}, "stiff_vibrations_per_cm": [1534, 1749, 3509, 3608], "bonded_neighbours_Å": {"Ta73": "N97 1.99, N92 2.21, N89 2.21, N85 2.23, N88 2.28, N57 2.36", "Ta74": "H98 1.79, N89 2.20, N86 2.21, N85 2.21, N90 2.26, N58 2.33", "N97": "H100 1.01, H99 1.01, Ta73 1.99", "H98": "Ta74 1.79"}, "bader_charges_e": {"Ta73": 2.24, "Ta74": 2.04, "N97": -1.27, "H98": -0.49, "sum over the atoms from the gas": -1.0}, "moments_muB": {"cell": -1.21, "Ta73": 0.0, "Ta74": -0.01, "N97": 0.0, "H98": 0.0}, "work_function_eV": 3.39, "cell's_moment_by_method_muB": {"r²SCAN+rVV10": 1.2, "rev-vdW-DF2": 0.0, "RPBE": 0.8}, "dipole_e_Å": 0.34}]}, "structures": {"about": "Positions in Å of the reacting groups and the atoms that hold them, with the vacuum along +z. The slab is periodic in its plane, so two bonded atoms may be printed a cell apart. The minima and saddles are r²SCAN+rVV10's.", "the surface before the step": "N57 10.85 4.83 8.15; N58 10.85 7.59 8.15; Ta73 10.99 4.54 10.24; Ta74 10.99 7.87 10.24; N85 9.30 6.20 10.35; N86 9.32 9.31 10.35; N88 9.32 3.10 10.35; N89 12.38 6.20 10.54; N90 12.44 9.31 10.92; N92 12.43 3.10 10.92", "the surface after the step": "N57 10.80 4.87 8.11; N58 11.08 7.69 8.02; Ta73 10.93 4.64 10.46; Ta74 10.81 7.77 10.34; N85 9.30 6.16 10.48; N86 9.26 9.35 10.38; N88 9.28 3.07 10.30; N89 12.42 6.28 10.42; N90 12.45 9.32 10.40; N92 12.47 3.06 10.52; N97 10.95 4.58 12.45; H98 10.71 7.82 12.12; H99 10.53 5.31 13.00; H100 11.46 3.94 13.03"}, "notes_on_the_results": {"doubts": ["The program warned of the electronic state or energy of the lowest product (changed order, unconfirmed state).", "The program warned of the lowest product in RPBE (density in vacuum).", "The program warned of the electronic state or energy of the adsorbed complex (changed order).", "The program warned of the electronic state or energy of the surface after the step (changed order, density in vacuum)."]}, "run_times": ["search for the step's paths with the learned potential PET-MAD and D3(BJ) (100 atoms): 976 s on 16 vCPUs (AMD EPYC).", "first guesses at the step's saddles with the learned potential PET-MAD and D3(BJ) (100 atoms): 226 s on 16 vCPUs (AMD EPYC).", "searches for saddles and their ends with a learned potential, and not DFT, 3 runs (100 atoms): 9 to 69 s each on one shared H100.", "turning groups about their bonds, with no energies: 2 s on 4 vCPUs (Intel Xeon).", "relaxations with a learned potential, and not DFT, 2 runs (100 atoms): 34 to 67 s each on one shared H100.", "checks of the proposed structures with the learned potential PET-MAD and D3(BJ), 2 runs (100 atoms): 25 to 204 s each on 8 vCPUs (AMD EPYC, Intel Xeon).", "r²SCAN+rVV10 relaxation in our DFT code, with the learned potential PET-MAD choosing the steps (96 atoms): 657 s on 16 vCPUs (AMD EPYC).", "r²SCAN+rVV10 single point in our DFT code, with a search for lower electronic states (96 atoms): 8,060 s on 16 vCPUs (AMD EPYC).", "r²SCAN+rVV10 relaxation of a molecule in our DFT code, with the learned potential PET-MAD choosing the steps (4 atoms): 14 s on 8 vCPUs (AMD EPYC).", "r²SCAN+rVV10 single point of a molecule in our DFT code, with a search for lower electronic states (4 atoms): 14 s on 8 vCPUs (AMD EPYC).", "r²SCAN+rVV10 search for saddles and their ends in our DFT code, with the learned potential PET-MAD choosing the steps (100 atoms): 54,936 s on 32 vCPUs (Intel Xeon).", "r²SCAN+rVV10 relaxation in our DFT code, with the learned potential PET-MAD choosing the steps, 5 runs (100 atoms): 3,469 to 13,065 s each on 32 vCPUs (AMD EPYC, AMD EPYC 9755, Intel Xeon).", "r²SCAN+rVV10 single point in our DFT code, with a search for lower electronic states, 5 runs (100 atoms): 2,496 to 6,532 s each on 32 vCPUs (AMD EPYC 9755, Intel Xeon).", "search for the lowest product with the learned potential PET-MAD and D3(BJ) (100 atoms): 202 s on 16 vCPUs (Intel Xeon).", "rev-vdW-DF2 single point in our DFT code, with a search for lower electronic states, 4 runs (96 to 100 atoms): 299 to 829 s each on 32 vCPUs (AMD EPYC, AMD EPYC 9755, Intel Xeon).", "RPBE single point in our DFT code, with a search for lower electronic states, 4 runs (96 to 100 atoms): 418 to 1,670 s each on 32 vCPUs (AMD EPYC, AMD EPYC 9755).", "rev-vdW-DF2 single point of a molecule in our DFT code, with a search for lower electronic states (4 atoms): 11 s on 8 vCPUs (AMD EPYC).", "RPBE single point of a molecule in our DFT code, with a search for lower electronic states (4 atoms): 7 s on 8 vCPUs (AMD EPYC).", "r²SCAN+rVV10 force constants by finite differences in our DFT code, 2 runs (100 atoms): 11,236 to 11,403 s each on 32 vCPUs (Intel Xeon, Intel Xeon 6975P-C).", "r²SCAN+rVV10 force constants by finite differences in our DFT code (4 atoms): 47 s on 8 vCPUs (AMD EPYC).", "r²SCAN+rVV10 force constants by finite differences in our DFT code (96 atoms): 8,689 s on 16 vCPUs (Intel Xeon)."]}